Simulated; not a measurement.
{"formula": "InSbSe", "space_group": "Pm", "property": "point defect", "of": {"defect": "Br on Se's site", "site": ["Se", "1b", 0.0806, 0.5, 0.8069]}, "method": {"name": "r²SCAN+rVV10 supercell at one k-point, searched from several starting structures in PBEsol, corrected for its size, and set against HSE06's band edges", "program": "VASP 6.6.1, with our DFT code for the band edges and the permittivity, and pydefect 0.10.1 for the correction", "known_error": "Twenty donors' levels were 0.15 eV from measured ones on average, but the seven deeper than 0.1 eV were 0.4 off and the worst 1.4; formation energies were 0.5 eV off for Schottky and Frenkel pairs, nearly all in halides, and a like calculation of neutral oxygen vacancies was 0.8 eV off."}, "notes": ["Charges from +1 to −3 were calculated, in a supercell of 48 atoms whose images lie 11.8 Å apart. There, at one mean-value k-point, away from Γ, VASP relaxed 19 defect structures with PBEsol, and then, with r²SCAN+rVV10, the best at each charge that the defect held. A relaxation stops, often at its first step in the second functional, once it is predicted to gain under 4 meV more in the first or 8 meV in the second, and that gain is counted. One that runs out of steps may have up to 50 meV left. The size correction (after Kumagai and Oba) uses a static permittivity of 8.3 to 11.6 by axis. Of two sites it is on the one that is lowest at a charge of +1, by 0.03 eV in PBEsol. Its other charges were started only there, and on another site its levels may differ.", "Only the nearest neighbours are listed, so longer bonds may be left out.", "The remaining notes are on the crystal's structure and ground state.", "Without spin–orbit coupling, a narrow gap in r²SCAN+rVV10 of a compound of Sb, Te, Hg or Tl can be too wide as well as too narrow."], "caution": "Some of these results are doubtful; see the notes after them.", "structure": {"cell": {"a": 6.799, "b": 4.072, "c": 7.56, "beta": 106.9}, "sites": [["In", "1a", 0, 0, 0], ["In", "1b", 0.4662, 0.5, 0.0224], ["Sb", "1a", 0.2002, 0, 0.3854], ["Sb", "1b", 0.4986, 0.5, 0.401], ["Se", "1a", 0.5966, 0, 0.864], ["Se", "1b", 0.0806, 0.5, 0.8069]], "relaxed_in": "r²SCAN+rVV10", "starting_structure": "a calculated one from the Alexandria database"}, "values": {"stable_charges": null, "transition_levels": null, "formation_energy_with_fermi_level_at_valence_band_top_eV": null, "formation_energy_with_fermi_level_in_mid_gap_eV": null}, "ground_state": {"method": "r²SCAN+rVV10", "program": "our DFT code", "energy_above_hull_meV_per_atom": 29, "magnetic_order": "none"}, "notes_on_the_results": {"notes": ["The band edges are HSE06's, by our DFT code, 1.4 eV apart. Aligned by the mean electrostatic potential, HSE06's valence-band top lies 0.15 eV below r²SCAN+rVV10's, and its conduction-band bottom 0.16 eV above r²SCAN+rVV10's, whose gap is 1.05 eV with the supercell's settings. These values leave out spin–orbit coupling, which narrows the ground state's gap by 0.03 eV. Unless it is said below, a deep level stays put while those edges move, so its depth changes by that edge's shift.", "The defect's levels aren't settled, since at a charge of −3 the whole cell rearranged. Started from the same rearrangement, the perfect supercell gains nothing that matters in PBEsol, so the rearrangement is the defect's own, and reaches too far for this cell.", "The study goes on without counting those runs of the defect, so none of the numbers below is settled. As the Fermi level rises through the gap, the defect's charge goes from +1 to −1. (+1/−1) lies 1.06 eV above the valence-band top and 0.30 eV below the conduction-band bottom. It takes more than one electron at once (negative U), and there the charge 0 lies 0.23 eV higher.", "At a charge of +1, it has 3 In at 2.82 Å, where Se had 3 In at 2.65 Å. At a charge of −1, it has 1 In at 2.66 Å, where Se had 3 In at 2.65 Å (of which 2 In are now 3.50 to 3.57 Å away), and lies 1.3 Å off the site.", "Formation energy, not settled: 0.73 eV with the Fermi level in mid-gap (0.05 eV at the valence-band top and 0.81 eV at the conduction-band bottom), under the conditions of growth that favour the defect most, with chemical potentials, counted from the elements at 0 K, of −1.23 eV for Br and −0.91 eV for Se, in equilibrium with elemental Sb, solid InSe from the Materials Project, solid InSb from the Materials Project and solid InSeBr (structure by analogy). These energies put the crystal 29 meV per atom above its competing phases of other formulas, which is within the functional's error, so it is taken as level with them, which narrows the chemical potentials' range or fixes them.", "At a charge of −1 the defect can capture a hole from the valence-band top, which frees 0.83 eV. Its luminescence isn't settled, since its levels aren't, so these numbers are only for information. The atoms then move, by 10.9 amu^½ Å in mass-weighted distance, and give 0.50 eV to phonons, so the emission peaks at 0.33 eV. Of that relaxation, 0.04 eV is the correction for the cell's size, mostly for the ions' polarisation beyond it. The motion and its forces are only those within the cell. By the forces that set off that motion, the phonons' mean energy is 10 meV, and so the Huang–Rhys factor is 49. That makes the band 0.17 eV wide at half its height in the cold, and 0.38 eV at 300 K. The two states' parabolas cross 0.06 eV up, which is the classical barrier to capture without light. Any error in HSE06's gap passes into these energies. This capture is at the level (0/−1), 0.83 eV above the valence-band top and 0.53 eV below the conduction-band bottom. That isn't among the levels above, since the state at a charge of 0 misses being stable by 0.23 eV where it comes nearest. In that state, with one unpaired electron and 69% of the atoms' spin on one Br, two In and two Sb, it has 3 In at 2.73 to 3.03 Å, where Se had 3 In at 2.65 Å, and lies 0.5 Å off the site.", "At a charge of −2 and −3 at least one starting structure didn't settle, or rearranged the whole cell, and is left out.", "These further numbers aren't settled. Another state at a charge of −3 isn't counted, since the whole cell rearranged. If it is counted, then by r²SCAN+rVV10's own states, at +1, 0, −1, −2 and −3, the uncounted state at a charge of −3 misses being stable by 0.44 eV."]}, "run_times": {"this_property": ["Our DFT code, r²SCAN single point, 2 runs (6 atoms): 9 s (50 k-points) and 12 s (200 k-points) on 4 vCPUs (AMD EPYC).", "Our DFT code, r²SCAN single point with band energies, 3 runs (6 atoms): from 7 s (96 k-points, bands at 4 k-points) to 22 s (50 k-points, bands at 103 k-points) on 4 vCPUs (AMD EPYC), summing to 37 s.", "Our DFT code, HSE06 single point with band energies (6 atoms, 80 k-points, bands at 5 k-points): 2.5 min on 16 vCPUs (Intel Xeon).", "Our DFT code, r²SCAN DFPT Γ-point phonons, permittivity and Born charges with their ground state (6 atoms, 120 k-points, further k-points of its own for the field's response): 2.1 min on 16 vCPUs (AMD EPYC).", "pydefect, finite-size charge corrections, 22 runs: 2 s each on 4 vCPUs (Intel Xeon), summing to 44 s.", "Its runs, timed or not, include those on the perfect crystal, and any on an element, but not those behind its hull of competing phases."]}}